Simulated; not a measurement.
{"material": "amorphous SiO₂/largely crystalline HfO₂ with an oxide layer of Sm, at 10.9×10¹⁴ cations/cm²", "family": "thinner and thicker dipole layers between amorphous silica and largely crystalline hafnia", "design": {"dopant": "Sm", "codopant": null, "share": 50, "cations": 12}, "added_cations_1e14_per_cm2": {"Sm": 10.88}, "method": "Learned potentials made this structure. NEP89 quenched the two films, and PET-MAD relaxed them, and then, with every mass set to 25 u, melted the middle of the stack at 5000 K, held it at 3200 K for 4.5 ps, cooled it to 1400 K in 9 ps and then to 100 K, and relaxed it. r²SCAN in our DFT code at 500 eV (PAW, Γ point, dipole correction) then relaxed it for up to 12 steps, towards 0.12 eV/Å. Atoms tagged 0 stayed where the potentials put them, and those tagged 2 moved as one body. The undoped stacks' and crystalline oxides' values were calculated beforehand in our DFT code, with the same PAW files. A threshold shift is the vacuum step of a blank, which is the same stack with a layer of HfO₂, less this stack's. The learned potential is poor for open 4f shells, so it melted Y in place of Sm, and only the DFT relaxation tells the two apart. There Sm is trivalent, with its 4f electrons held in the core, so their levels are left out of the gap. The blank's layer has as many cations as this one. What HSE06 adds to the blank is taken from a blank with eight. No cell was tested for whether bonds still join the silica to the hafnia.", "check_against_measurements": "At this dose the method failed its check. With La, Al and Y, mean shifts from the blank were 0.37 V off, where predicting no shift gives 0.29, though the three came out in the measured order. From the stack with no layer, which wasn't the check's zero, they were 0.20 V off. The measured values were interpolated or scaled from other doses, and the other elements and quantities are unchecked at this one. No measured shift was compared for Sm.", "limits": "There is no silicon channel, gate metal or fixed charge, and the layer was put at the interface by hand. The potentials have no explicit long-range electrostatics. PET-MAD's energies favour large dipoles more than r²SCAN's do, so it probably exaggerates differences between layers. The slab's free faces can set its gap. The melt's height is fixed by an assumed volume for each oxide, which the added thickness mostly repeats.", "note": "This is one small glass. Its step scatters from glass to glass by 0.6 to 1.2 V, depending on the layer, so only the mean of many is a prediction. A state's shares are as our DFT code divides it among the atoms, and another division would give other shares.", "caution": "Some of these results are doubtful; see the notes after them.", "zero_of_the_shifts": "The blank only adds HfO₂ to HfO₂, which should shift nothing, yet its vacuum step lies 0.41 ± 0.05 V from that of the stack with no layer, for an unknown cause. So the zero of these shifts is unsure by about that much, and those from the blank were mostly more negative than the measured ones.", "threshold_shift_of_all_cells_V": {"mean": -0.687, "standard_error": 0.083, "cells": 125, "mean_from_the_stack_with_no_layer": -0.275}, "r2SCAN": {"vacuum_step_hafnia_less_silica_eV": -0.293, "slab_gap_eV": 3.87, "highest_filled_state_shares": {"O": 0.95, "Si": 0.0, "Hf": 0.04, "Sm": 0.01}, "lowest_empty_state_shares": {"O": 0.65, "Si": 0.06, "Hf": 0.06, "Sm": 0.23}, "threshold_shift_V": -1.957, "largest_force_left_eV_per_angstrom": 0.118, "dopants": {"Sm": {"effective_coordination_number": 5.52, "oxygen_bond_angstrom": 2.32, "share_of_its_oxygens_on_Si": 0.5, "share_of_its_oxygens_on_Hf": 0.48}}, "Si_O_Si_bridges": 39, "oxygens_on_one_Si": 18, "O_O_bonds": 0}, "structure_from_the_learned_potentials": {"cell_angstrom": [10.5, 10.5, 31.0], "elements": "O O O O O Si Si Si Si O Si Si O O O O O O O O Si Si O O Si Si O O O O Si O O Si Si O O Si O O Si Si Si Si O Si O O O O O O Si Si O O O Si O O O O O Si O O O O O Si O O Hf O Hf Hf Hf Hf O O O O O O O O O O O Hf O O O O O O O O O O O O O O Hf Hf Hf O O O O O Hf Hf Hf O O O O O Hf Hf Hf Hf Hf Hf O Hf O Hf Hf O O O O O Hf Hf O O Hf O O O O Sm Sm O O O O O Sm O Sm O O O Sm O O Sm O O O Sm Sm O Sm Sm O Sm O Sm", "tags": "011010011110010011100101011000111100001111111011100001110000000000111001221111211121211221222121121212211212212121211212122122221122111121222112111111111111111111111111111111", "positions_angstrom": [[1.5, 6.109, 8.785], [10.429, 1.008, 14.7], [2.365, 7.562, 12.053], [9.453, 1.032, 5.458], [9.965, 5.396, 12.653], [4.208, 8.184, 6.463], [9.647, 2.476, 6.253], [9.129, 5.778, 11.342], [1.991, 8.884, 11.09], [3.472, 9.396, 10.58], [7.136, 4.275, 9.741], [3.072, 6.487, 8.651], [7.533, 4.379, 8.154], [8.862, 3.053, 14.208], [8.498, 3.562, 5.839], [2.8, 2.696, 7.777], [2.284, 1.596, 10.053], [10.113, 1.72, 12.141], [5.152, 7.206, 12.076], [9.347, 2.106, 7.816], [7.524, 4.675, 6.568], [10.139, 2.282, 13.7], [7.769, 8.031, 7.897], [6.374, 5.173, 13.162], [6.704, 9.218, 7.926], [0.355, 7.188, 9.096], [7.9, 6.739, 11.908], [3.265, 4.152, 5.693], [8.193, 6.123, 6.183], [9.105, 8.671, 5.657], [0.428, 7.216, 16.025], [7.598, 1.655, 11.942], [9.095, 0.488, 10.023], [6.105, 1.978, 11.453], [9.963, 10.041, 5.969], [0.976, 9.902, 5.45], [5.645, 8.907, 6.741], [2.952, 1.328, 8.642], [5.44, 0.463, 11.265], [1.263, 9.924, 12.038], [6.383, 6.154, 11.864], [3.663, 6.608, 11.723], [8.878, 0.692, 11.643], [6.27, 2.763, 16.5], [9.868, 6.638, 10.225], [2.338, 2.895, 6.22], [8.752, 10.033, 12.744], [3.654, 6.488, 10.136], [6.198, 5.456, 10.392], [3.351, 7.867, 7.816], [0.69, 3.065, 6.088], [9.98, 10.101, 7.591], [4.397, 5.188, 6.331], [4.794, 10.132, 10.003], [5.876, 9.131, 9.348], [5.211, 2.496, 12.702], [5.934, 4.643, 6.128], [2.359, 10.478, 6.065], [3.961, 5.355, 7.899], [3.424, 9.337, 5.643], [2.252, 0.192, 7.697], [2.692, 1.472, 5.47], [4.458, 0.77, 8.905], [8.807, 7.499, 6.79], [10.143, 7.243, 7.653], [4.354, 6.725, 5.716], [1.108, 8.465, 9.78], [8.509, 4.434, 10.624], [6.313, 2.901, 10.122], [9.003, 0.622, 8.373], [7.481, 0.161, 7.943], [2.806, 4.621, 15.381], [4.043, 5.067, 25.121], [5.193, 3.316, 25.546], [8.265, 8.551, 21.337], [5.67, 3.407, 20.06], [0.36, 6.819, 20.306], [8.786, 1.71, 18.311], [10.442, 3.326, 25.55], [4.172, 10.331, 21.687], [1.61, 6.8, 21.917], [1.875, 1.272, 19.686], [2.75, 3.324, 25.497], [6.973, 4.996, 19.831], [5.513, 5.067, 23.732], [9.417, 6.881, 21.785], [1.617, 10.379, 21.88], [5.512, 8.569, 23.73], [10.439, 10.325, 25.545], [5.561, 10.242, 20.123], [7.997, 10.323, 25.496], [8.039, 8.573, 23.538], [5.514, 1.57, 23.727], [3.051, 0.683, 13.662], [2.748, 10.32, 25.493], [4.134, 6.792, 21.558], [4.31, 3.393, 21.622], [2.792, 1.576, 23.538], [9.799, 5.016, 20.175], [2.79, 8.574, 23.533], [4.335, 8.679, 19.84], [5.19, 10.319, 25.542], [5.187, 6.817, 25.545], [10.111, 3.011, 17.631], [5.274, 8.866, 16.749], [1.378, 10.325, 24.02], [3.013, 1.554, 21.425], [8.041, 5.071, 23.54], [10.438, 6.822, 25.546], [6.944, 8.71, 19.793], [7.996, 6.826, 25.496], [7.157, 3.3, 21.797], [6.631, 3.32, 24.02], [8.183, 1.444, 21.467], [1.381, 3.326, 24.022], [5.064, 2.068, 15.567], [9.419, 10.302, 21.492], [8.042, 1.575, 23.539], [6.551, 4.146, 15.65], [8.0, 3.323, 25.497], [3.104, 5.08, 21.387], [4.04, 8.568, 25.118], [9.291, 8.572, 25.124], [8.204, 5.226, 21.403], [6.627, 6.819, 24.021], [9.294, 5.072, 25.124], [2.746, 6.824, 25.489], [4.046, 1.569, 25.121], [1.88, 5.441, 19.732], [0.394, 10.176, 20.058], [6.629, 10.321, 24.02], [0.262, 8.574, 23.734], [1.714, 3.316, 21.736], [7.114, 1.504, 19.709], [1.032, 3.145, 13.73], [3.945, 9.412, 15.46], [9.294, 1.574, 25.125], [3.053, 8.576, 21.415], [0.264, 1.578, 23.734], [2.792, 5.069, 23.536], [1.376, 6.823, 24.017], [6.918, 6.833, 21.807], [6.871, 10.344, 21.845], [0.262, 5.073, 23.732], [4.83, 7.067, 17.5], [3.631, 1.558, 17.91], [1.228, 2.849, 16.148], [5.173, 10.365, 17.994], [10.098, 5.93, 15.366], [1.066, 6.783, 17.445], [1.656, 7.477, 14.936], [7.554, 1.771, 16.651], [8.292, 5.022, 14.422], [4.354, 4.938, 19.599], [5.598, 6.856, 19.856], [10.114, 8.641, 15.819], [5.529, 3.04, 17.92], [9.598, 2.122, 20.225], [1.834, 9.88, 14.984], [9.871, 0.155, 18.311], [3.404, 5.288, 12.629], [0.787, 3.434, 19.574], [2.131, 0.947, 16.463], [2.402, 3.451, 17.871], [6.641, 9.512, 15.371], [1.907, 1.488, 12.06], [1.464, 5.586, 13.801], [1.642, 8.568, 19.959], [4.711, 4.074, 14.217], [8.724, 10.02, 14.944], [9.674, 8.412, 19.837], [5.049, 0.397, 14.125], [4.509, 1.6, 19.938], [3.005, 5.602, 17.713]]}, "structure_after_r2SCAN": {"cell_angstrom": [10.5, 10.5, 31.0], "elements": "O O O O O Si Si Si Si O Si Si O O O O O O O O Si Si O O Si Si O O O O Si O O Si Si O O Si O O Si Si Si Si O Si O O O O O O Si Si O O O Si O O O O O Si O O O O O Si O O Hf O Hf Hf Hf Hf O O O O O O O O O O O Hf O O O O O O O O O O O O O O Hf Hf Hf O O O O O Hf Hf Hf O O O O O Hf Hf Hf Hf Hf Hf O Hf O Hf Hf O O O O O Hf Hf O O Hf O O O O Sm Sm O O O O O Sm O Sm O O O Sm O O Sm O O O Sm Sm O Sm Sm O Sm O Sm", "tags": "011010011110010011100101011000111100001111111011100001110000000000111001221111211121211221222121121212211212212121211212122122221122111121222112111111111111111111111111111111", "positions_angstrom": [[1.5, 6.109, 8.785], [10.714, 1.178, 14.444], [2.421, 7.62, 12.076], [9.453, 1.032, 5.458], [9.922, 5.586, 12.634], [4.208, 8.184, 6.463], [9.647, 2.476, 6.253], [9.107, 5.895, 11.297], [2.007, 8.941, 11.1], [3.494, 9.447, 10.604], [7.133, 4.326, 9.727], [3.072, 6.487, 8.651], [7.533, 4.379, 8.154], [9.025, 3.199, 14.125], [8.498, 3.562, 5.839], [2.8, 2.696, 7.777], [2.214, 1.565, 10.002], [10.132, 1.851, 11.971], [5.206, 7.36, 12.006], [9.347, 2.106, 7.816], [7.524, 4.675, 6.568], [10.246, 2.438, 13.5], [7.769, 8.031, 7.897], [6.5, 5.351, 13.101], [6.704, 9.218, 7.926], [0.389, 7.228, 9.078], [7.893, 6.938, 11.686], [3.265, 4.152, 5.693], [8.193, 6.123, 6.183], [9.105, 8.671, 5.657], [0.651, 7.231, 16.129], [7.576, 1.815, 11.904], [9.04, 0.504, 10.02], [6.107, 2.024, 11.292], [9.963, 10.041, 5.969], [0.976, 9.902, 5.45], [5.645, 8.907, 6.741], [2.952, 1.328, 8.642], [5.599, 0.433, 11.168], [1.286, 9.946, 12.084], [6.424, 6.285, 11.783], [3.741, 6.703, 11.68], [8.864, 0.821, 11.64], [6.558, 2.639, 16.256], [9.913, 6.686, 10.192], [2.338, 2.895, 6.22], [8.701, 10.262, 12.832], [3.68, 6.589, 10.105], [6.163, 5.482, 10.371], [3.351, 7.867, 7.816], [0.69, 3.065, 6.088], [9.98, 10.101, 7.591], [4.397, 5.188, 6.331], [4.82, 10.121, 9.98], [5.855, 9.083, 9.32], [5.055, 2.573, 12.372], [5.934, 4.643, 6.128], [2.359, 10.478, 6.065], [3.961, 5.355, 7.899], [3.424, 9.337, 5.643], [2.252, 0.192, 7.697], [2.692, 1.472, 5.47], [4.458, 0.77, 8.905], [8.807, 7.499, 6.79], [10.143, 7.243, 7.653], [4.354, 6.725, 5.716], [1.159, 8.493, 9.776], [8.492, 4.527, 10.617], [6.344, 2.913, 9.956], [9.003, 0.622, 8.373], [7.481, 0.161, 7.943], [2.965, 4.598, 15.186], [4.451, 5.1, 24.835], [5.601, 3.349, 25.26], [8.656, 8.58, 21.055], [6.044, 3.387, 19.822], [0.737, 6.882, 19.926], [9.059, 1.775, 18.09], [10.851, 3.359, 25.264], [4.551, 10.313, 21.423], [1.993, 6.877, 21.601], [2.245, 1.253, 19.4], [3.159, 3.356, 25.211], [7.388, 4.943, 19.546], [5.921, 5.1, 23.446], [9.806, 6.937, 21.436], [1.985, 10.406, 21.582], [5.92, 8.602, 23.444], [10.847, 10.358, 25.259], [5.937, 10.257, 19.864], [8.406, 10.356, 25.21], [8.448, 8.606, 23.252], [5.922, 1.603, 23.441], [3.398, 0.492, 13.438], [3.156, 10.353, 25.207], [4.52, 6.828, 21.255], [4.71, 3.414, 21.389], [3.2, 1.608, 23.252], [10.167, 5.054, 19.903], [3.198, 8.607, 23.247], [4.666, 8.732, 19.468], [5.598, 10.352, 25.257], [5.596, 6.85, 25.259], [10.295, 3.13, 17.396], [5.599, 8.834, 16.617], [1.786, 10.358, 23.734], [3.39, 1.547, 21.166], [8.449, 5.104, 23.254], [10.847, 6.855, 25.26], [7.332, 8.758, 19.509], [8.404, 6.859, 25.21], [7.556, 3.317, 21.531], [7.04, 3.352, 23.734], [8.552, 1.448, 21.22], [1.79, 3.359, 23.736], [5.387, 1.936, 15.314], [9.8, 10.318, 21.245], [8.451, 1.608, 23.253], [6.755, 4.077, 15.512], [8.408, 3.356, 25.211], [3.506, 5.104, 21.128], [4.449, 8.601, 24.832], [9.699, 8.605, 24.838], [8.596, 5.258, 21.129], [7.036, 6.852, 23.735], [9.702, 5.105, 24.838], [3.155, 6.857, 25.203], [4.454, 1.602, 24.835], [2.287, 5.478, 19.5], [0.723, 10.236, 19.771], [7.037, 10.354, 23.734], [0.67, 8.607, 23.448], [2.112, 3.327, 21.485], [7.46, 1.532, 19.474], [1.133, 3.33, 13.453], [4.265, 9.357, 15.332], [9.703, 1.608, 24.839], [3.405, 8.592, 21.108], [0.672, 1.611, 23.448], [3.2, 5.102, 23.25], [1.784, 6.856, 23.731], [7.322, 6.854, 21.523], [7.254, 10.372, 21.573], [0.67, 5.106, 23.446], [5.245, 6.972, 17.212], [3.93, 1.473, 17.645], [1.414, 2.858, 15.899], [5.676, 10.42, 17.748], [10.36, 5.979, 15.397], [1.086, 6.81, 17.622], [2.045, 7.358, 15.233], [7.877, 1.659, 16.341], [8.421, 5.221, 14.484], [4.721, 4.886, 19.316], [6.002, 6.834, 19.542], [10.434, 8.657, 15.744], [5.908, 2.934, 17.698], [9.988, 2.029, 19.95], [2.088, 9.759, 14.801], [10.119, 0.226, 17.905], [3.553, 5.352, 12.514], [1.159, 3.456, 19.336], [2.315, 0.889, 16.234], [2.737, 3.442, 17.609], [6.962, 9.284, 15.243], [2.111, 1.583, 12.092], [1.568, 5.7, 13.693], [2.004, 8.66, 19.637], [4.873, 4.056, 14.07], [8.984, 10.235, 15.174], [10.034, 8.508, 19.517], [5.46, 0.178, 13.841], [4.87, 1.6, 19.718], [3.306, 5.648, 17.438]]}, "notes_on_the_results": {"known_limit": "Where our DFT code holds a lanthanide's 4f shell in the core, it uses pslibrary's PAW files with an added f projector. That projector was set by agreement with VASP, so a repeat in VASP isn't wholly independent. "}, "run_times": ["melt and quench of 2 cells with the learned potential PET-MAD, 64 runs (174 atoms): 2,109 to 6,602 s each on 4 vCPUs (AMD EPYC, Intel Xeon).", "r²SCAN relaxation in our DFT code, 126 runs (174 atoms): 210 to 1,578 s each on 16 vCPUs (AMD EPYC, Intel Xeon).", "HSE06 single point in our DFT code, 4 runs (174 atoms): 785 to 1,140 s each on 16 vCPUs (AMD EPYC, Intel Xeon)."]}